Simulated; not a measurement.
{"formula": "LiB6C", "space_group": "Amm2", "property": "surface energy and band edges", "of": {"face": "(0 1 1)", "terminations": ["Li, with 2 B at 0.08 Å beneath it as cut", "2 B, with B at 0.36 Å and 2 C at 1.16 Å beneath it as cut"]}, "method": {"name": "r²SCAN on a slab", "program": "dft"}, "notes": ["The cut breaks 36.2 B–B (1.79 to 1.83 Å), 8.0 Li–B (2.25 Å) and 8.0 Li–C (2.22 Å) bonds per nm², for the two new faces together.", "The slab's two sides differ, so its energy and stress are their means, and any pair of numbers is in the order of the terminations.", "The slab is bare and stoichiometric. A learned potential (PET-OMat) chose its cut.", "The remaining notes are on the crystal's structure and ground state.", "The gap in r²SCAN is typically 20 to 30% too narrow, by our tests."], "caution": "Some of these results are doubtful; see the notes after them.", "values": {"mean_surface_energy_J_per_m2": null, "ionisation_energy_eV": null, "electron_affinity_eV": null}, "structure": {"cell": {"a": 4.693, "b": 8.987, "c": 5.635}, "sites": [["Li", "4d", 0, 0.206, 0], ["B", "4c", 0.3171, 0, 0.0634], ["B", "4c", 0.3166, 0, 0.578], ["B", "4e", 0.5, 0.1694, 0.158], ["B", "4e", 0.5, 0.169, 0.4829], ["B", "8f", 0.1937, 0.0978, 0.3214], ["C", "4c", 0.146, 0, 0.8194]], "relaxed_in": "r²SCAN", "starting_structure": "a calculated one from the Materials Project", "slab": {"atoms": 80, "thickness_A": 23.9, "surface_cell": {"a": 4.69, "b": 5.3, "gamma": 90.0}}}, "ground_state": {"method": "r²SCAN", "program": "dft", "energy_above_hull_meV_per_atom": 0, "magnetic_order": "none"}, "notes_on_the_results": {"notes": ["As cut, the slab has an electric field inside, from a polar cut or from charge that passes between its sides, and it wasn't relaxed. Another termination of this face needn't have one. Such a field tilts a slab's levels, and makes its energy depend on its thickness. So its figures are unreliable, and none is given as a value."], "on_the_method": {"known_error": "None applies, since it gives no value."}}, "run_times": {"this_property": ["The learned potential PET-OMat, first guess at the structure, which DFT may not use (16 atoms): 10 s on 4 vCPUs (Intel Xeon).", "The learned potential PET-OMat, screening and relaxations of candidate slabs, 3 runs (at most 128 atoms): from 3.6 min (1 face) to 13 min (12 faces) on 16 vCPUs (AMD EPYC), summing to 21 min.", "r²SCAN relaxation in a fixed cell, 2 runs (cell with vacuum): 42 s (48 atoms, 12 k-points, 6 steps) and 53 s (64 atoms, 9 k-points, 15 steps) on 4 vCPUs.", "r²SCAN relaxation in a fixed cell, 5 runs (cell with vacuum): from 16 s (48 atoms, 16 k-points, 6 steps) to 61 s (96 atoms, 49 k-points, 5 steps) on 16 vCPUs (AMD EPYC), summing to 2.7 min.", "r²SCAN relaxation in a fixed cell (64 atoms, 49 k-points, cell with vacuum, 7 steps): 5 s on one H100 GPU.", "r²SCAN single point, 5 runs: from 10 s (16 atoms, 120 k-points) to 59 s (16 atoms, 2,000 k-points) on 4 vCPUs, summing to 2.2 min.", "r²SCAN single point, 12 runs: from 11 s (48 atoms, 20 k-points, cell with vacuum) to 92 s (96 atoms, 100 k-points, cell with vacuum) on 16 vCPUs (AMD EPYC), summing to 8.1 min.", "r²SCAN single point with band energies (80 atoms, 30 k-points, bands at 28 k-points, cell with vacuum): 43 s on 16 vCPUs (AMD EPYC).", "r²SCAN single point with band energies, 2 runs (16 atoms, bands at 1 k-point): 5 s (64 k-points) and 8 s (105 k-points) on 4 vCPUs (AMD EPYC).", "HSE06 single point with band energies (16 atoms, 105 k-points, bands at 3 k-points): 15 s on 16 vCPUs (AMD EPYC).", "HSE06 single point, 3 runs (cell with vacuum): from 32 s (48 atoms, 12 k-points) to 66 s (64 atoms, 16 k-points) on 16 vCPUs, summing to 2.4 min.", "Together these used 9.6 vCPU-hours and 5 s of an H100.", "These runs were for 4 cuts of its faces together."]}}